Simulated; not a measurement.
{"formula": "RbAlP2O7", "space_group": "P-1", "property": "refractive index and optical absorption", "method": {"name": "r²SCAN by independent particles, moved to HSE06's gap, without excitons, local fields, phonons or spin–orbit coupling", "program": "dft", "known_error": "In our tests on 54 crystals with direct gaps over 1.2 eV, it missed the refractive index measured below the gap by 3% on average, while Abbe numbers were about a quarter too high, and absorption near the edge was often only half the measured."}, "notes": ["The onsets share the error of HSE06's gap. In our tests on 19 crystals other than halides to which it gave over 6 eV, HSE06 missed the measured gap, mostly an edge of absorption, by 0.65 eV on average, and was usually too narrow.", "The remaining notes are on the crystal's structure and ground state.", "The gap in r²SCAN is typically 20 to 30% too narrow, by our tests."], "structure": {"cell": {"a": 6.108, "b": 6.143, "c": 8.039, "alpha": 97.05, "beta": 101.93, "gamma": 103.85}, "sites": [["Rb", "1a", 0, 0, 0], ["Rb", "1b", 0, 0, 0.5], ["Al", "2i", 0.3695, 0.6753, 0.2345], ["P", "2i", 0.1887, 0.4772, 0.8153], ["P", "2i", 0.4902, 0.2321, 0.3321], ["O", "2i", 0.0654, 0.6477, 0.2608], ["O", "2i", 0.2414, 0.6203, 0.9919], ["O", "2i", 0.2498, 0.6518, 0.685], ["O", "2i", 0.3301, 0.3057, 0.8009], ["O", "2i", 0.3312, 0.3622, 0.2433], ["O", "2i", 0.4184, 0.9897, 0.2345], ["O", "2i", 0.4961, 0.7515, 0.4778]], "relaxed_in": "r²SCAN", "starting_structure": "a guess, made by putting other elements into another crystal's structure, and relaxing or resizing it with learned potentials"}, "values": {"refractive_index_at_long_wavelengths": 1.58, "electronic_permittivity": 2.5, "refractive_index_at_589_nm": 1.59, "refractive_index_at_589_nm_by_polarisation": {"at 38° from c": 1.58, "at 25° from a": 1.59, "at 52° from c": 1.6}, "birefringence_at_long_wavelengths": 0.018, "birefringence_at_589_nm": 0.018, "abbe_number": 91, "onset_of_direct_absorption_at_1_per_μm_eV": 8.5, "onset_above_band_gap_eV": 1.26, "onset_of_direct_absorption_at_10_per_μm_eV": 9.51, "direct_absorption_at_589_nm_per_μm": 0, "efficiency_of_an_ideal_solar_cell_0.5_μm_thick_by_direct_absorption_percent": 0.0}, "ground_state": {"method": "r²SCAN", "program": "dft", "energy_above_hull_meV_per_atom": 0, "magnetic_order": "none"}, "notes_on_the_results": {"notes": ["Every transition is moved up by 1.12 eV, which makes the least direct gap 7.35 eV, as in HSE06. The band gap in HSE06 is 7.24 eV, and without phonons nothing is absorbed between the two.", "The transition across r²SCAN's least direct gap, at Γ, is forbidden or nearly so: its Kane energy 2|p|²/m is under 0.01 eV. The first transition at that point whose mean Kane energy is 1 eV or more lies 1.39 eV higher.", "Direct absorption that is under 1 per μm, but can still matter in a thick piece, begins at the least direct gap of 7.35 eV.", "Some polarisation reaches 1 per μm at 8.36 eV, and at 8.73 eV all of them do, a spread of 0.38 eV. The first polarisation lies nearly perpendicular to the ac plane and the last at 37° from c, 64° apart.", "Up to 14 eV, the mean ε₂, smoothed by 0.1 eV, has a peak of 3.1 at 11.7 eV."]}, "run_times": {"this_property": ["HSE06 single point with band energies (22 atoms, 18 k-points, bands at 7 k-points): 15 s on 16 vCPUs (AMD EPYC).", "r²SCAN single point with independent-particle optics (22 atoms, 75 k-points, 131 bands, k·p interpolation between the k-points): 24 s on 16 vCPUs (AMD EPYC).", "r²SCAN single point with independent-particle optics (22 atoms, 75 k-points, 1 k-point for the optics, 44 empty bands): 17 s on 16 vCPUs (AMD EPYC).", "Together these used 15 vCPU-minutes."]}}